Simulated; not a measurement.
{"formula": "ZnSn4", "space_group": "I4/mmm", "property": "Bader charges", "method": {"name": "r²SCAN, with Bader's analysis of the density", "program": "our DFT code", "known_error": "In our tests on over 100 crystals, our DFT code's and VASP's mean charges of an element differed by 0.01 e in the median, and by about 0.3 e at most, in perchlorates, where our DFT code's match a calculation with all the electrons."}, "notes": ["A Bader charge is not an oxidation state: in a salt it's usually smaller, and in an alloy it also counts how the atoms share the space.", "Our own script averages the atoms' charges, and gives any maximum of the density on a bond between two like atoms of a non-metal or metalloid to those atoms.", "Electrons between the atoms, as in an electride, count as an atom's unless the density has a maximum there.", "The values leave out spin–orbit coupling.", "The remaining notes are on the crystal's structure and ground state.", "r²SCAN puts grey tin, the reference for Sn, about 0.1 eV per atom too far below white tin, the metal (against the real difference in Mehl et al., arXiv:2010.07168). So a metal's formation energy can be about 0.1 eV too high for each Sn atom, as our fit to measured intermetallics also finds, with a wide scatter. That changes its energy above the hull only where elemental Sn is a competing phase."], "structure": {"cell": {"a": 4.467, "c": 13.292}, "sites": [["Zn", "2a", 0, 0, 0], ["Sn", "8g", 0, 0.5, 0.1355]], "relaxed_in": "r²SCAN", "starting_structure": "a calculated one from the Open Quantum Materials Database"}, "values": {"mean_charges_e": {"Zn": 0.0, "Sn": 0.0}, "mean_basin_volumes_Å3": {"Zn": 16.8, "Sn": 28.9}}, "ground_state": {"method": "r²SCAN", "program": "our DFT code", "energy_above_hull_meV_per_atom": 169, "magnetic_order": "none"}, "notes_on_the_results": {"notes": ["The remaining notes are on the crystal's structure and ground state.", "The crystal's relaxation began in space group Ccce with 10 atoms in the primitive cell, and ended within 0.03 Å of the higher symmetry of space group I4/mmm."]}, "run_times": {"this_property": ["Our DFT code, r²SCAN single point with Bader charges (5 atoms, 720 k-points): 12 s on 4 vCPUs (AMD EPYC)."]}}